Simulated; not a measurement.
{"title": "Hydrogen abstraction by a radical, on α-cristobalite SiO₂(101) with 4.9 single silanols per nm²: first SiMe₂(NMe₂)₂ binds at O–H and loses NMe₂ as HNMe₂; and in this step the radical O takes a hydrogen from the grafted group's NMe₂", "sort": "hydrogen abstraction by a radical", "process": "Steps of this sort occur in a plasma's half-cycle of atomic layer deposition. These molecules and this surface are one of many combinations that were calculated for comparison, and need not be a working process.", "equation": "O–SiMe₂(NMe₂)* + O → O–SiMe₂(NMeCH₂)* + OH", "notation": "A star marks what is bound to the surface. The atoms before a grafted atom count the surface's hydrogens that its ligands have taken, and it may be bonded to more. Me is methyl and NMe₂ is dimethylamido.", "surface": "α-cristobalite SiO₂(101) with 4.9 single silanols per nm², carrying the product of O–H* + SiMe₂(NMe₂)₂ → O–SiMe₂(NMe₂)* + HNMe₂. Its Si atom is bonded to one O of the face's own", "molecules": ["SiMe₂(NMe₂)₂, bis(dimethylamino)dimethylsilane", "O, oxygen atom"], "series": [{"series": "on α-cristobalite SiO₂(101) with 4.9 single silanols per nm²: first a precursor of Si binds at O–H and loses NMe₂ as HNMe₂; and in this step the radical O takes a hydrogen from the grafted group's NMe₂", "what_changes": "the rest of the precursor", "here": "SiMe₂(NMe₂)₂"}, {"series": "on α-cristobalite SiO₂(101) with 4.9 single silanols per nm²: first SiMe₂(NMe₂)₂ binds at O–H and loses NMe₂ as HNMe₂; and in this step the radical O takes a hydrogen from the grafted group's L", "what_changes": "which ligand L reacts", "here": "NMe₂"}, {"series": "on α-cristobalite SiO₂(101) with 4.9 single silanols per nm²: first SiMe₂(NMe₂)₂ binds at O–H and loses NMe₂ as HNMe₂; and in this step the radical R takes a hydrogen from the grafted group's NMe₂", "what_changes": "the radical R", "here": "O"}], "method": {"slab": "The slab was cut from the bulk crystal, with two sheets of tetrahedra. Its lowest layers are held at the bulk's places, and their cut bonds are capped with H. Its top was annealed with the learned potential PET-MAD-S 1.6, and r²SCAN+rVV10 then chose among several forms. The cell has r²SCAN+rVV10's own lattice constants. For this record DFT relaxed all but the 40 held atoms of the slab's 129 (Si₃₃C₄H₂₇NO₆₄), in a periodic cell of 12.86 by 12.86 Å at 99° (1.63 nm²) that is 27.5 Å high.", "dft": "Plane-wave PAW DFT in our DFT code, with a cutoff of 540 eV (around which the plane waves fade out), the Γ point alone, Gaussian smearing of 0.01 eV and a dipole correction. Each gas is one molecule in a box, at the same cutoff. Structures were converged on r²SCAN+rVV10's own forces, to 0.03 eV/Å unless a doubt says otherwise, by our optimiser, in which a learned potential only chooses the next point. Each energy is then a single point with a search for lower electronic states, magnetic ones included. The values in HSE06-D3(BJ), rev-vdW-DF2, RPBE and ωB97M-V are such single points on r²SCAN+rVV10's structures, and not those methods' own minima or saddles. RPBE has no dispersion term, so can put a state that dispersion binds, as it does a large adsorbed molecule, far too high.", "search": "The radical was set down by rule at the 2 most open sites, and the path was sought in DFT from there. A wider search, with a learned potential, gave no path that DFT followed without other bonds changing. Another path, or another reaction altogether, may exist.", "zero_point_terms": "They are harmonic, from the vibrations of 6 atoms at and around the reacting bonds, with all the others held. Each is for r²SCAN+rVV10's own states, and needn't suit a method whose value is between others.", "warnings": "The optimiser's points go through the program's interface for dynamics, which can warn of a trajectory's energy whenever the search jumps to an unrelated structure. A real change of electronic state at a given structure shows against its single point, and is then listed as a doubt."}, "known_errors": ["This sort of step hasn't been checked against measurements. Where 17 of our saddles' energies from the gas were set against experiments, mostly for small molecules on silicon and metals, r²SCAN+rVV10 was off by 0.38 eV on average (70% of their mean size), and too low in 16. On the same structures the error was 0.30 eV (55%) in rev-vdW-DF2, 0.28 eV (51%) in RPBE.", "On our structures, mostly of non-metals, VASP's single points repeated 133 of r²SCAN+rVV10's barriers to 0.008 eV on average (1% of their mean size), and 159 reaction energies to 0.012 eV (1%). A finer k-mesh moved such values by under 0.01 eV on average (under 1%), and by 0.17 eV at most.", "Energies are electronic ones, extrapolated to no smearing, with no zero-point, thermal or entropy terms and no spin–orbit coupling. They hold for this slab and coverage, and the slab's size wasn't varied for this case."], "reacting_bonds": {"where_the_product's_search_began": "from a CH₃ bonded to one N", "bonds_to_form": ["O130–H128"], "bonds_to_break": ["C123–H128"]}, "outcome": "No path for this step was found, so the barrier is unknown. One search ended thus: “It reacted in another way first.” The product is the lowest that a separate search with the potential found, relaxed by DFT.", "values": [{"quantity": "barrier", "definition": "No path was found.", "eV": null}, {"quantity": "reaction energy", "definition": "The energy of the products apart less that of the reactants apart. It's negative where the step releases energy.", "eV": {"r²SCAN+rVV10": -0.53, "HSE06-D3(BJ)": -0.42, "rev-vdW-DF2": -0.57, "RPBE": -0.66, "ωB97M-V": -0.36}, "agreement": "The slab's 4 methods with dispersion agree on the sign, and span 0.21 eV, or 40% of r²SCAN+rVV10's value. RPBE, without dispersion, has the same sign as r²SCAN+rVV10.", "zero_point_term_to_add_eV": {"r²SCAN+rVV10": -0.13}}], "states": {"about": "All of these are r²SCAN+rVV10's, unless a key names another method. An atom's number is its place in the cell, and a bonded neighbour is any atom within about 1.3 times the sum of the covalent radii, which at a saddle can be a mere contact. Stiff vibrations are the harmonic ones above 1300 cm⁻¹, of the atoms around the reacting bonds alone. Atoms' moments are Hirshfeld's. A slab's gap and edges are those of the whole thin slab at its k-points, surface states and underside included, so they aren't the material's own. Where a molecule has no bound empty level, its LUMO is a state of its box. The dipole is the whole cell's, and is positive where its positive end is on top.", "in_order": [{"state": "the surface before the step", "is": "a minimum", "lengths_Å": {"C123–H128": 1.09}, "stiff_vibrations_per_cm": [1458, 1496, 1507, 2979, 3046, 3118], "bonded_neighbours_Å": {"C123": "H127 1.09, H128 1.09, H129 1.10, N122 1.47", "H128": "C123 1.09"}, "bader_charges_e": {"C123": 0.34, "H128": 0.01}, "gap_eV": {"r²SCAN+rVV10": 5.12, "HSE06-D3(BJ)": 5.95}, "band_edges_from_the_vacuum_eV": {"r²SCAN+rVV10": {"highest_filled": -6.12, "lowest_empty": -1.0}, "HSE06-D3(BJ)": {"highest_filled": -6.81, "lowest_empty": -0.86}}, "dipole_e_Å": 0.48}, {"state": "the arriving gas", "is": "an atom of O", "bonded_neighbours_Å": {"O130": "none"}, "bader_charges_e": {"O130": 0.0}, "moments_muB": {"molecule": 2.0, "O130": 2.0}}, {"state": "the surface after the step", "is": "a minimum", "stiff_vibrations_per_cm": [1311, 1486, 3103, 3221], "bonded_neighbours_Å": {"C123": "H129 1.08, H127 1.09, N122 1.38"}, "bader_charges_e": {"C123": 0.33}, "moments_muB": {"cell": 1.0, "C123": 0.49, "N122": 0.22}, "gap_eV": {"r²SCAN+rVV10": 1.99, "HSE06-D3(BJ)": 2.79}, "band_edges_from_the_vacuum_eV": {"r²SCAN+rVV10": {"highest_filled": -4.03, "lowest_empty": -2.04}, "HSE06-D3(BJ)": {"highest_filled": -4.57, "lowest_empty": -1.77}}, "dipole_e_Å": 0.33}, {"state": "the leaving gas", "is": "a molecule of HO", "lengths_Å": {"O130–H128": 0.97}, "stiff_vibrations_per_cm": [3715], "bonded_neighbours_Å": {"H128": "O130 0.97", "O130": "H128 0.97"}, "bader_charges_e": {"H128": 0.56, "O130": -0.56}, "moments_muB": {"molecule": 1.0, "O130": 0.96}, "homo_lumo_gap_eV": {"r²SCAN+rVV10": 2.34, "HSE06-D3(BJ)": 4.1}}]}, "structures": {"about": "Positions in Å of the reacting groups and the atoms that hold them, with the vacuum along +z. The slab is periodic in its plane, so two bonded atoms may be printed a cell apart. The minima and saddles are r²SCAN+rVV10's.", "the surface before the step": "N122 2.76 11.07 15.82; C123 2.82 9.60 15.81; H127 3.54 9.26 15.06; H128 1.83 9.20 15.55; H129 3.11 9.19 16.78", "the surface after the step": "N122 4.32 13.76 15.93; C123 3.00 13.99 16.24; H127 2.73 15.00 16.54; H129 2.43 13.17 16.66"}, "run_times": ["search for the lowest product with the learned potential PET-MAD and D3(BJ), 2 runs (130 to 139 atoms): 621 to 748 s each on 16 vCPUs (AMD EPYC, Intel Xeon).", "first guesses at the step's saddles with the learned potential PET-MAD and D3(BJ) (139 atoms): 473 s on 16 vCPUs (AMD EPYC).", "relaxations with a learned potential, and not DFT (129 atoms): 60 s on one shared H100.", "checks of the proposed structures with the learned potential PET-MAD and D3(BJ) (139 atoms): 62 s on 8 vCPUs (AMD EPYC).", "r²SCAN+rVV10 relaxation in our DFT code, with the learned potential PET-MAD choosing the steps, 15 runs (112 to 129 atoms): 32 to 715 s each on 16 vCPUs (AMD EPYC, Intel Xeon).", "r²SCAN+rVV10 single point in our DFT code, with a search for lower electronic states, 15 runs (112 to 129 atoms): 43 to 149 s each on 16 vCPUs (AMD EPYC, Intel Xeon).", "r²SCAN+rVV10 relaxation of a molecule in our DFT code, with the learned potential PET-MAD choosing the steps, 3 runs (1 to 27 atoms): 26 to 38 s each on 8 vCPUs (AMD EPYC).", "r²SCAN+rVV10 single point of a molecule in our DFT code, with a search for lower electronic states, 3 runs (1 to 27 atoms): 25 to 55 s each on 8 vCPUs (AMD EPYC, Intel Xeon).", "r²SCAN+rVV10 search for saddles and their ends in our DFT code, with the learned potential PET-MAD choosing the steps (130 atoms): 9,720 s on 16 vCPUs (AMD EPYC).", "rev-vdW-DF2 single point of a molecule in our DFT code, with a search for lower electronic states, 2 runs (1 to 2 atoms): 21 to 47 s each on 8 vCPUs (AMD EPYC).", "RPBE single point of a molecule in our DFT code, with a search for lower electronic states, 2 runs (1 to 2 atoms): 10 to 15 s each on 8 vCPUs (AMD EPYC).", "HSE06-D3(BJ) single point of a molecule in our DFT code, with a search for lower electronic states, 2 runs (1 to 2 atoms): 10 to 37 s each on 8 vCPUs (AMD EPYC, Intel Xeon).", "ωB97M-V single point of a molecule in our DFT code, with a search for lower electronic states, 2 runs (1 to 2 atoms): 20 to 84 s each on 8 vCPUs (AMD EPYC, Intel Xeon).", "rev-vdW-DF2 single point in our DFT code, with a search for lower electronic states, 4 runs (128 to 129 atoms): 44 to 170 s each on 16 vCPUs (AMD EPYC, Intel Xeon).", "RPBE single point in our DFT code, with a search for lower electronic states, 4 runs (128 to 129 atoms): 40 to 94 s each on 16 vCPUs (AMD EPYC).", "HSE06-D3(BJ) single point in our DFT code, with a search for lower electronic states, 4 runs (128 to 129 atoms): 13 to 23 s each on one H200.", "ωB97M-V single point in our DFT code, with a search for lower electronic states, 4 runs (128 to 129 atoms): 25 to 38 s each on one H200.", "r²SCAN+rVV10 force constants by finite differences in our DFT code, 4 runs (128 to 129 atoms): 314 to 623 s each on 16 vCPUs (AMD EPYC, Intel Xeon).", "r²SCAN+rVV10 force constants by finite differences in our DFT code, 2 runs (1 to 2 atoms): 32 to 81 s each on 8 vCPUs (AMD EPYC).", "search for the step's paths with the learned potential PET-MAD and D3(BJ) (130 atoms): 9,963 s on 16 vCPUs (AMD EPYC)."]}